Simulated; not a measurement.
{"formula": "Th2Pd2In", "space_group": "P4/mbm", "property": "Raman spectrum", "method": {"name": "harmonic modes at Γ, from force constants by perturbation theory in r²SCAN", "program": "The DFT code, with our own scripts for the modes and their symmetries", "known_error": "In our tests on 8 metals, half of 23 measured Raman lines were met within 2.1%, but three were 13 to 15% off."}, "notes": ["The lines' areas aren't calculated.", "The k-points can move a metal's low modes far: in our tests a denser mesh raised one by half in one metal, and made a large imaginary one real in another.", "The vibrations are calculated without spin–orbit coupling, which can shift them with such heavy atoms."], "caution": "Some of these results are doubtful; see the notes after them.", "values": {"lines_allowed_by_symmetry": 8, "strongest_line_cm-1": null, "strongest_line_percent_of_area": null, "strongest_line_efficiency_1e-9_per_cm_per_sr": null, "total_efficiency_1e-9_per_cm_per_sr": null, "lines": [{"frequency_cm-1": 62, "symmetry": "B1g", "kinetic_energy_and_motion": "Th 90%"}, {"frequency_cm-1": 63, "symmetry": "Eg", "kinetic_energy_and_motion": "Th 75%, Pd 25%"}, {"frequency_cm-1": 68, "symmetry": "B1g", "kinetic_energy_and_motion": "Pd 90%"}, {"frequency_cm-1": 69, "symmetry": "A1g", "kinetic_energy_and_motion": "Th 92%"}, {"frequency_cm-1": 107, "symmetry": "Eg", "kinetic_energy_and_motion": "Pd 75%, Th 25%"}, {"frequency_cm-1": 120, "symmetry": "B2g", "kinetic_energy_and_motion": "Th 95%"}, {"frequency_cm-1": 150, "symmetry": "A1g", "kinetic_energy_and_motion": "Pd 92%"}, {"frequency_cm-1": 157, "symmetry": "B2g", "kinetic_energy_and_motion": "Pd 95%"}], "optical_modes_by_where_symmetry_allows_them": {"Raman": "2A1g + 2B1g + 2B2g + 2Eg", "infrared": "2A2u + 5Eu", "neither Raman nor infrared": "A1u + 2A2g + 2B1u"}}, "structure": {"cell": {"a": 7.891, "c": 3.861}, "sites": [["Th", "4g", 0.1759, 0.6759, 0], ["Pd", "4h", 0.3719, 0.8719, 0.5], ["In", "2b", 0, 0, 0.5]], "relaxed_in": "r²SCAN", "starting_structure": "a calculated one from the Open Quantum Materials Database"}, "ground_state": {"method": "r²SCAN", "program": "dft", "energy_above_hull_meV_per_atom": 0, "magnetic_order": "none"}, "notes_on_the_results": {"notes": ["In r²SCAN the crystal has no gap, so any laser would be in resonance.", "A separate calculation of its harmonic spectrum, by frozen waves, found no imaginary mode at its own wavevectors."]}, "run_times": {"this_property": ["r²SCAN DFPT Γ-point phonons with their ground state (10 atoms, 400 k-points): 20 min on 16 vCPUs (Intel Xeon)."]}}